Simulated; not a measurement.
{"formula": "SrCaF4", "space_group": "R-3m", "property": "point defect", "of": {"defect": "Sr on Ca's site"}, "method": {"name": "r²SCAN supercell at one k-point, searched from several starting structures in PBEsol, corrected for its size, and set against HSE06's band edges", "program": "VASP 6.6.1, with our DFT code for the band edges and the permittivity, and pydefect 0.10.1 for the correction"}, "notes": ["Charges from +2 to −2 were calculated, in a supercell of 66 atoms whose images lie 10.5 Å apart. There, at one mean-value k-point, away from Γ, VASP relaxed 17 defect structures with PBEsol, and then, with r²SCAN, the best at each charge that the defect held. A relaxation stops, often at its first step in the second functional, once it is predicted to gain under 4 meV more in the first or 8 meV in the second, and that gain is counted. One that runs out of steps may have up to 50 meV left. The size correction (after Kumagai and Oba) uses a static permittivity of 6.8 to 7.6 by axis.", "F₂ is taken as no richer than at 1000 K and 1 bar, and all else is at 0 K.", "An electron that might trap itself beside it wasn't sought. Only the nearest neighbours are listed, so longer bonds may be left out. HSE06 often makes so wide a gap too narrow, by a few tenths of an eV or, in the widest, by over 2 eV, so levels may lie further from one edge or both than is given, and one just inside the true gap may be missed. The edges' error also passes into the formation energies of charged states, and of those with a shallow or localised carrier.", "The remaining notes are on the crystal's structure and ground state.", "The gap of a halide in r²SCAN is typically 25 to 35% too narrow, by our tests."], "caution": "Some of these results are doubtful; see the notes after them.", "values": {"host_band_gap_eV": 9.04, "stable_charges": [0], "transition_levels": [], "formation_energy_with_fermi_level_at_valence_band_top_eV": {"0": 0.01}, "formation_energy_with_fermi_level_in_mid_gap_eV": 0.01, "growth_for_these_energies": {"favours_the_defect": "most", "chemical_potentials_from_elements_at_0_K_eV": {"Sr": 0.0, "Ca": -0.01}, "in_equilibrium_with": ["the phases into which the crystal would decompose, in its place", "solid CaF₂ from the Materials Project", "solid SrF₂ from the Materials Project"]}}, "structure": {"cell": {"a": 3.979, "c": 19.408}, "sites": [["Sr", "3a", 0, 0, 0], ["Ca", "3b", 0, 0, 0.5], ["F", "6c", 0, 0, 0.1292], ["F", "6c", 0, 0, 0.3794]], "relaxed_in": "r²SCAN", "starting_structure": "a calculated one from the Alexandria database"}, "ground_state": {"method": "r²SCAN", "program": "our DFT code", "energy_above_hull_meV_per_atom": 15, "magnetic_order": "none"}, "notes_on_the_results": {"notes": ["Aligned by the mean electrostatic potential, HSE06's valence-band top lies 1.04 eV below r²SCAN's, and its conduction-band bottom 0.37 eV above r²SCAN's, whose gap is 7.62 eV with the supercell's settings. Unless it is said below, a deep level stays put while those edges move, so its depth changes by that edge's shift.", "At a charge of 0, it has 8 F at 2.44 to 2.49 Å, where Ca had 8 F at 2.34 to 2.41 Å. At a charge of +1 the defect has the localised hole. It is shared by two F, which close from 2.68 to 1.97 Å and hold 52% and 45% of its orbital.", "These energies put the crystal 15 meV per atom above its competing phases of other formulas, which is within the functional's error, so it is taken as level with them, which narrows the chemical potentials' range or fixes them.", "The following capture's numbers are only for information, and aren't settled, since the energy of one of its two charges isn't. At a charge of +1 the defect can capture an electron from the conduction-band bottom, which frees 6.93 eV. The atoms then move, by 4.0 amu^½ Å in mass-weighted distance, and give 2.75 eV to phonons, so the emission peaks at 4.19 eV. Of that relaxation, 0.58 eV is the correction for the cell's size, mostly for the ions' polarisation beyond it. The motion and its forces are only those within the cell. By the forces that set off that motion, the phonons' mean energy is 53 meV, and so the Huang–Rhys factor is 51. That makes the band 0.90 eV wide at half its height in the cold, and 1.02 eV at 300 K. The two states' parabolas cross 1.6 eV up, which is the classical barrier to capture without light. Any error in HSE06's gap passes into these energies.", "A hole traps itself beside it by 2.10 eV, and in the perfect crystal by 2.08 eV, so the defect hardly binds it, and the energy and levels at a charge of +1 aren't counted.", "These numbers aren't settled, and are only for information. With the Fermi level at the valence-band top, the formation energy came out at −0.31 eV at a charge of +2 and −2.09 eV at +1. A localised carrier's energy is from an orbital of the distorted cell without it, and moves with its band edge from r²SCAN to HSE06. Counted from the valence-band top, the runs put the level (+1/0) at 2.10 eV.", "Another form of this crystal is 1 meV per atom lower, so this one may be unstable to a distortion that this supercell can't hold."], "on_the_method": {"known_error": "This sort of defect wasn't checked systematically, but donors' levels deeper than 0.1 eV were 0.4 eV from measured ones on average, and anion vacancies' 0.6 eV; formation energies were 0.5 eV off for Schottky and Frenkel pairs, nearly all in halides, and a like calculation of neutral oxygen vacancies was 0.8 eV off."}}, "run_times": {"this_property": ["Our DFT code, r²SCAN single point (6 atoms, 108 k-points): 5 s on 4 vCPUs (Intel Xeon).", "Our DFT code, HSE06 single point with band energies (6 atoms, 64 k-points, bands at 1 k-point): 9 s on 16 vCPUs (AMD EPYC).", "Our DFT code, r²SCAN single point with band energies (6 atoms, 256 k-points, bands at 4 k-points): 8 s on 4 vCPUs (Intel Xeon).", "Our DFT code, r²SCAN DFPT Γ-point phonons, permittivity and Born charges with their ground state (6 atoms, 108 k-points, further k-points of its own for the field's response): 30 s on 4 vCPUs (Intel Xeon).", "pydefect, finite-size charge corrections, 19 runs: 2 to 3 s each on 4 vCPUs (AMD EPYC), summing to 54 s.", "Its runs, timed or not, include those on the perfect crystal, and any on an element, but not those behind its hull of competing phases."]}}